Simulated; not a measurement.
{"formula": "CsTaOCl4", "space_group": "C2", "property": "refractive index and optical absorption", "method": {"name": "r²SCAN+rVV10 by independent particles, moved to HSE06's gap, without excitons, local fields, phonons or spin–orbit coupling", "program": "dft", "known_error": "In our tests on 54 crystals with direct gaps over 1.2 eV, it missed the refractive index measured below the gap by 3% on average, while Abbe numbers were about a quarter too high, and absorption near the edge was often only half the measured."}, "notes": ["The onsets share the error of HSE06's gap. In our tests on 35 oxides of early transition metals to which it gave over 4 eV, HSE06's gap was always wider than the measured one, mostly an edge of absorption, by 1.0 eV on average.", "The remaining notes are on the crystal's structure and ground state.", "The gap of a halide in r²SCAN+rVV10 is typically 25 to 35% too narrow, by our tests."], "caution": "Some of these results are doubtful; see the notes after them.", "values": {"refractive_index_at_long_wavelengths": 1.91, "electronic_permittivity": 3.64, "refractive_index_at_589_nm": 1.96, "refractive_index_at_589_nm_by_polarisation": {"along b": 1.92, "at 54° from c": 1.97, "at 33° from a": 2.0}, "birefringence_at_long_wavelengths": 0.061, "birefringence_at_589_nm": 0.073, "abbe_number": 22, "onset_of_direct_absorption_at_1_per_μm_eV": 4.4, "onset_above_band_gap_eV": 0.15, "onset_of_direct_absorption_at_10_per_μm_eV": 4.47, "direct_absorption_at_589_nm_per_μm": 0, "efficiency_of_an_ideal_solar_cell_0.5_μm_thick_by_direct_absorption_percent": 0.0}, "structure": {"cell": {"a": 12.133, "b": 3.934, "c": 8.044, "beta": 111.26}, "sites": [["Cs", "2a", 0, 0, 0], ["Ta", "2b", 0, 0.4558, 0.5], ["O", "2b", 0, 0.9951, 0.5], ["Cl", "4c", 0.141, 0.5049, 0.3603], ["Cl", "4c", 0.1552, 0.5022, 0.7878]], "relaxed_in": "r²SCAN+rVV10", "starting_structure": "a calculated one from the Open Quantum Materials Database"}, "ground_state": {"method": "r²SCAN+rVV10", "program": "dft", "energy_above_hull_meV_per_atom": 25, "magnetic_order": "none"}, "notes_on_the_results": {"notes": ["Every transition is moved up by 0.87 eV, which makes the least direct gap 4.39 eV, as in HSE06. The band gap in HSE06 is 4.24 eV, and without phonons nothing is absorbed between the two.", "The transition across r²SCAN+rVV10's least direct gap, at Γ, is weak: its Kane energy 2|p|²/m is 0.93 eV, as a mean over polarisations. The first transition at that point whose mean Kane energy is 1 eV or more lies 0.36 eV higher. But absorption is strong just above that gap, so the transition across the least direct gap doesn't describe the edge.", "Some polarisation reaches 1 per μm at 4.39 eV, and at 4.53 eV all of them do, a spread of 0.14 eV. The first polarisation lies at 5° from a and the last along b, 90° apart.", "Up to 11 eV, the mean ε₂, smoothed by 0.1 eV, has peaks of 2.6 at 4.6 eV, 6.3 at 5.3 eV, 3.7 at 9.1 eV and 3.9 at 9.9 eV.", "Spin–orbit coupling, which is left out, narrows the least direct gap by 0.08 eV, and may move the onsets by as much.", "The remaining notes are on the crystal's structure and ground state.", "The crystal's strongest bonds, judged by their lengths, formed layers before its relaxation, and now form a three-dimensional network."]}, "run_times": {"this_property": ["HSE06 single point with band energies (7 atoms, 36 k-points, bands at 7 k-points): 14 s on 16 vCPUs (Intel Xeon).", "r²SCAN+rVV10 single point with independent-particle optics (7 atoms, 108 k-points, 66 bands, k·p interpolation between the k-points): 63 s on 4 vCPUs (Intel Xeon).", "r²SCAN+rVV10 single point with independent-particle optics (7 atoms, 108 k-points, 1 k-point for the optics, 22 empty bands): 49 s on 4 vCPUs (Intel Xeon).", "Together these used 11 vCPU-minutes."]}}